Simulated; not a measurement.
{"formula": "SrHfS3", "space_group": "Pnma", "property": "point defect", "of": {"defect": "N on S's site", "site": ["S", "4c", 0.4823, 0.25, 0.5941]}, "method": {"name": "r²SCAN supercell at one k-point, searched from several starting structures in PBEsol, corrected for its size, and set against HSE06's band edges", "program": "VASP 6.6.1, with our DFT code for the band edges and the permittivity, and pydefect 0.10.1 for the correction", "known_error": "Twenty-four acceptors' levels were 0.26 eV from measured ones on average, and mostly too deep; formation energies were 0.5 eV off for Schottky and Frenkel pairs, nearly all in halides, and a like calculation of neutral oxygen vacancies was 0.8 eV off."}, "notes": ["N₂ is taken as no richer than at 1000 K and 1 bar, and all else is at 0 K.", "Only the nearest neighbours are listed, so longer bonds may be left out.", "The remaining notes are on the crystal's structure and ground state.", "The gap in r²SCAN is typically 20 to 30% too narrow, by our tests.", "With spin–orbit coupling a gap in r²SCAN is usually too narrow, so it needn't be nearer the real one than the gap without."], "caution": "The crystal's structure or ground state is in some doubt; see the notes after the results.", "structure": {"cell": {"a": 7.088, "b": 9.746, "c": 6.741}, "sites": [["Sr", "4c", 0.0768, 0.25, 0.4768], ["Hf", "4a", 0, 0, 0], ["S", "4c", 0.4823, 0.25, 0.5941], ["S", "8d", 0.1981, 0.548, 0.694]], "relaxed_in": "r²SCAN", "starting_structure": "a calculated one from the Materials Project"}, "values": {"host_band_gap_eV": 2.32, "stable_charges": [3, -1], "transition_levels": [{"charges": "+3/-1", "above_valence_band_eV": 0.41, "below_conduction_band_eV": 1.91}], "formation_energy_with_fermi_level_at_valence_band_top_eV": {"+3": 1.1, "+2": 1.73, "+1": 2.44, "-1": 2.76}, "formation_energy_with_fermi_level_in_mid_gap_eV": 1.6, "growth_for_these_energies": {"favours_the_defect": "most", "chemical_potentials_from_elements_at_0_K_eV": {"N": -1.03, "S": -1.04}, "in_equilibrium_with": ["N₂ gas at 1000 K and 1 bar", "solid SrS from the Materials Project", "solid Hf₂N₂S (structure by analogy)"]}}, "ground_state": {"method": "r²SCAN", "program": "our DFT code", "energy_above_hull_meV_per_atom": 7, "magnetic_order": "none"}, "notes_on_the_results": {"notes": ["Charges from +3 to −1 were calculated, in a supercell of 60 atoms whose images lie 9.8 Å apart. There, at one mean-value k-point, away from Γ, VASP relaxed 17 defect structures with PBEsol, and then, with r²SCAN, the best at each charge that the defect held. A relaxation stops, often at its first step in the second functional, once it is predicted to gain under 4 meV more in the first or 8 meV in the second, and that gain is counted. One that runs out of steps may have up to 50 meV left. The size correction (after Kumagai and Oba) uses a static permittivity of 36 to 40 by axis. Of two sites it is on the one that is lowest at a charge of −1, by 0.46 eV in PBEsol. Its other charges were started only there, and on another site its levels may differ.", "Aligned by the mean electrostatic potential, HSE06's valence-band top lies 0.35 eV below r²SCAN's, and its conduction-band bottom 0.14 eV above r²SCAN's, whose gap is 1.83 eV with the supercell's settings. These values leave out spin–orbit coupling, which narrows the ground state's gap by 0.11 eV. Unless it is said below, a deep level stays put while those edges move, so its depth changes by that edge's shift.", "The level (+3/−1) takes more than one electron at once (negative U), and there the charge +2 lies 0.21 eV higher, +1 lies 0.51 eV higher and 0 lies 0.13 eV higher with its hole self-trapped (and its self-interaction taken out).", "At a charge of −1, it has 2 Hf at 2.01 Å and 2 Sr at 2.85 to 2.88 Å, where S had 2 Hf at 2.52 Å and 2 Sr at 2.97 Å. At a charge of +3, it has 1 S at 1.62 Å, 1 Hf at 2.07 Å and 2 Sr at 2.83 to 3.15 Å, where S had 2 Hf at 2.52 Å and 2 Sr at 2.97 Å (of which 1 Hf is now 3.17 Å away), and lies 0.3 Å off the site, and one S atom has moved 2.1 Å towards the defect's site, and two S have formed a bond of 2.17 Å.", "At a charge of +1 it or the atoms near it can rearrange, but the best such structure that was found misses being stable by 0.51 eV where it comes nearest: it has 1 S at 1.82 Å, 2 Hf at 2.12 to 2.25 Å and 2 Sr at 2.92 to 2.95 Å, where S had 2 Hf at 2.52 Å and 2 Sr at 2.97 Å, and one S atom has moved 1.9 Å towards the defect's site.", "The following capture's numbers are only for information, and aren't settled, since one of its two states is never stable. At a charge of 0 the defect can capture an electron from the conduction-band bottom, which frees 2.04 eV. The atoms then move, by 3.5 amu^½ Å in mass-weighted distance, and give 0.52 eV to phonons, so the emission peaks at 1.52 eV. Of that relaxation, 0.18 eV is the correction for the cell's size, mostly for the ions' polarisation beyond it. The motion and its forces are only those within the cell. By the forces that set off that motion, the phonons' mean energy is 26 meV, and so the Huang–Rhys factor is 20. That makes the band 0.27 eV wide at half its height in the cold, and 0.40 eV at 300 K. The two states' parabolas cross 1.1 eV up, which is the classical barrier to capture without light. Any error in HSE06's gap passes into these energies. This capture is at the level (0/−1), 0.29 eV above the valence-band top and 2.04 eV below the conduction-band bottom. That isn't among the levels above, since the state at a charge of 0 misses being stable by 0.13 eV where it comes nearest. In that state the hole traps itself. 56% of its orbital is on one S, with 23% in all on three more S nearby. The first S's 2 bonds to Hf, of 2.43 to 2.96 Å, lengthen by between 0.09 and 0.14 Å, and its 2 bonds to Sr, of 2.95 to 2.99 Å, lengthen by 0.08 Å.", "With the Fermi level at the valence-band top, the formation energy is 2.47 eV at a charge of 0. By these runs that charge is never stable.", "The remaining notes are on the crystal's structure and ground state.", "The crystal lies 7 meV per atom above another structure of this formula, one from OQMD in space group Pnma too but with its atoms arranged differently."]}, "run_times": {"this_property": ["Our DFT code, r²SCAN single point (20 atoms, 24 k-points): 33 s on 4 vCPUs (AMD EPYC).", "Our DFT code, HSE06 single point with band energies (20 atoms, 24 k-points, bands at 5 k-points): 4.3 min on 16 vCPUs (AMD EPYC).", "Our DFT code, r²SCAN single point with band energies (20 atoms, 54 k-points, bands at 4 k-points): 37 s on 4 vCPUs (AMD EPYC).", "Our DFT code, r²SCAN DFPT Γ-point phonons, permittivity and Born charges with their ground state (20 atoms, 36 k-points, further k-points of its own for the field's response): 3.1 min on 16 vCPUs (AMD EPYC).", "pydefect, finite-size charge corrections, 27 runs: 2 to 3 s each on 4 vCPUs, summing to 61 s.", "Its runs, timed or not, include those on the perfect crystal, and any on an element, but not those behind its hull of competing phases."]}}